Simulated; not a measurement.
{"formula": "Li3Cu3Ta2S8", "space_group": "I222", "property": "orbital make-up of the electronic states", "method": {"name": "r²SCAN, with Löwdin's projections of the states", "program": "our DFT code", "known_error": "In our tests on 61 crystals, our DFT code and VASP agreed within 0.05 eV on a centre and 1 point on a share nine times in ten, but another choice of orbitals often changes a share by 10 to 60% of itself, and typically moves a centre by 0.1 eV, or by 0.3 for an early metal's d and 0.7 for a metal's p."}, "notes": ["Our DFT code projects the states on free atoms' orbitals, made orthogonal by Löwdin's method, and our own script averages over energy, so counts and shares are approximate.", "A shell's centre is the mean energy of the middle 80% of its filled states, over all its element's atoms, and its marks are the means around their 10% and 90% points. Its count includes its share of the bonds, so a formally empty shell has one too.", "Energies are from the valence-band top, and states are counted down to −12 eV, or −17 for Ta 5d and S 3p. A shell may have gaps between its marks, so its centre is a mean and needn't be a level. Weight in a distant band can pull a mark far out, and the centre too.", "The shares of the highest filled and the lowest empty state are means over any states that are degenerate with them. Those within 0.3 eV can differ, since a flatter band nearby can outweigh that state.", "The rest of the states lies in shells that aren't named, such as most elements' outer s, or in no orbital, as between the atoms. Most metals' empty p shells aren't projected on, so their neighbours' counts and shares take in part of that weight.", "These states are calculated without spin–orbit coupling, which would split Ta 5d.", "The remaining notes are on the crystal's structure and ground state.", "r²SCAN puts Cu's and Ag's filled d levels too high, so such a compound's gap is typically 0.6 to 1.1 eV too narrow, and can close."], "values": {"filled_shells": {"Cu 3d": {"electrons_per_atom": 9.7, "centre_eV": -1.92, "lower_mark_eV": -3.7, "upper_mark_eV": -0.6}, "Ta 5d": {"electrons_per_atom": 3.7, "centre_eV": null, "lower_mark_eV": null, "upper_mark_eV": -1.2}, "S 3p": {"electrons_per_atom": 4.8, "centre_eV": -2.88, "lower_mark_eV": -4.6, "upper_mark_eV": -0.7}}, "shares_within_0.3_eV_of_the_valence_band_top_percent": {"S 3p": 55, "Cu 3d": 41, "Ta 5d": 2, "the rest": 2}, "shares_within_0.3_eV_of_the_conduction_band_bottom_percent": {"Ta 5d": 55, "S 3p": 26, "Cu 3d": 5, "the rest": 13}, "shares_of_the_highest_filled_state_percent": {"S 3p": 58, "Cu 3d": 40, "the rest": 2}, "shares_of_the_lowest_empty_state_percent": {"Ta 5d": 52, "S 3p": 24, "Cu 3d": 5, "the rest": 19}}, "structure": {"cell": {"a": 5.611, "b": 5.789, "c": 21.663}, "sites": [["Li", "2a", 0, 0, 0], ["Li", "4i", 0, 0, 0.2411], ["Cu", "2d", 0, 0.5, 0], ["Cu", "4i", 0, 0, 0.3796], ["Ta", "4j", 0, 0.5, 0.1278], ["S", "8k", 0.2349, 0.2751, 0.935], ["S", "8k", 0.2438, 0.2238, 0.6843]], "relaxed_in": "r²SCAN", "starting_structure": "a calculated one from the Open Quantum Materials Database"}, "ground_state": {"method": "r²SCAN", "program": "our DFT code", "energy_above_hull_meV_per_atom": 35, "magnetic_order": "none"}, "notes_on_the_results": {"notes": ["Part of Ta 5d lies far down, among the s bands, which pull its lower mark down to −9.3 eV, and can pull its centre too, which comes out at −3.40 eV, so neither is given as a value.", "The remaining notes are on the crystal's structure and ground state.", "The crystal's relaxation began in space group C2 with 16 atoms in the primitive cell, and ended within 0.03 Å of the higher symmetry of space group I222."]}, "run_times": {"this_property": ["Our DFT code, r²SCAN single point with density of states (16 atoms, 5×5×5 k-mesh, 10×10×10 k-mesh for the density of states): 2.4 min on 16 vCPUs (Intel Xeon)."]}}